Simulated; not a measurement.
{"formula": "Cu2GaAlTe4", "space_group": "I-42m", "property": "spin–orbit splittings at the band edges", "method": {"name": "r²SCAN with spin–orbit coupling", "program": "dft", "known_error": "In our tests on 11 semiconductors with no atom heavier than tellurium, r²SCAN's split-off energies were typically 5% under the measured ones (in Carrier and Wei, arXiv:cond-mat/0403409), while its gaps are usually too narrow, and its spin splittings have had only one test against measurement (Sakano et al., arXiv:1205.3005)."}, "notes": ["The bands, and so the gap, were made self-consistent with spin–orbit coupling, with no atom moved.", "Coordinates of k are in the reciprocal axes of the conventional cell.", "The remaining notes are on the crystal's structure and ground state.", "r²SCAN+rVV10 puts Cu's and Ag's filled d levels too high, so such a compound's gap is typically 0.6 to 1.1 eV too narrow, and can close.", "With spin–orbit coupling a gap in r²SCAN+rVV10 is usually too narrow, so it needn't be nearer the real one than the gap without."], "caution": "Some of these results are doubtful; see the notes after them.", "structure": {"cell": {"a": 5.981, "c": 12.055}, "sites": [["Cu", "4d", 0, 0.5, 0.25], ["Ga", "2a", 0, 0, 0], ["Al", "2b", 0, 0, 0.5], ["Te", "8i", 0.2496, 0.2496, 0.3683]], "relaxed_in": "r²SCAN+rVV10", "starting_structure": "a calculated one from the Alexandria database"}, "values": {"r²SCAN_gap_without_the_coupling_eV": 0.54, "r²SCAN_gap_with_the_coupling_eV": 0.37, "valence_top_at": "Γ", "conduction_bottom_at": "near k = (0.51, 0.49, 0)", "valence_split_off_energy_eV": 0.51, "valence_spin_splitting_meV": 0, "valence_spin_splitting_coefficient_α_eV_Å": 0.09, "conduction_spin_splitting_meV": 14, "conduction_spin_splitting_coefficient_α_eV_Å": 0.46}, "measured": ["Measured on AlGa(CuTe2)2 (alloy, I-42d): band gap 1.45 eV (nanostructure).", "Measured on AlGa(CuTe2)2 (alloy, I-42d): band gap 1.65 eV (film, optical absorption).", "Measured on AlGa(CuTe2)2 (alloy, I-42d): band gap 1.42 eV (nanostructure)."], "ground_state": {"method": "r²SCAN+rVV10", "program": "dft", "energy_above_hull_meV_per_atom": 9, "magnetic_order": "none"}, "notes_on_the_results": {"notes": ["r²SCAN's gap with the coupling, 0.37 eV, is well under HSE06's with spin–orbit coupling, 0.85, which can make the spin splittings many times too large.", "Without the coupling, the valence edge at Γ has three levels within 130 meV. With it, the second pair of levels there lies 63 meV lower than the first, and the third 557 meV lower. That fits one threefold level which the crystal field has split, with a split-off energy of 514 meV, though the levels' orbitals weren't examined.", "Without the coupling, the conduction edge isn't a threefold level that lies clear of the other bands, so it gets no split-off energy.", "Spins at the valence edge: the band's two branches lie within 1 meV of each other. Near Γ they part by 2αk, with a linear coefficient α of 0.09 eV Å across [0 0 1] and next to nothing along it. The two branches carry next to no spin.", "Spins at the conduction edge: the band's two branches lie 14 meV apart. The edge lies 0.015 Å⁻¹ from the zone-boundary point k = (0.5, 0.5, 0), where time reversal makes them meet, and 3.1 meV lower than the band there. Near that point they part by 2αk, with a linear coefficient α of 0.46 eV Å across [0 0 1] and next to nothing along it. The spins circle round the point at right angles to k, in Rashba's pattern. Their component along any one axis makes up at most 54% of their squared length, with each direction of k weighted by its splitting squared. By the same measure, Rashba's pattern makes up 100%. The points that are equivalent to it, or nearly, have other axes, and over them all the share is 50%."]}, "run_times": {"this_property": ["r²SCAN single point, 2 runs (8 atoms): 8 s (75 k-points) and 12 s (200 k-points) on 4 vCPUs (AMD EPYC).", "r²SCAN single point with band energies, 2 runs (8 atoms, 147 k-points): 12 s (bands at 7 k-points) and 22 s (bands at 70 k-points) on 4 vCPUs (AMD EPYC).", "r²SCAN+SOC single point with band energies (8 atoms, 75 k-points, with a search for the band edges over many further k-points): 32 s on 16 vCPUs (AMD EPYC).", "Together these used 12 vCPU-minutes."]}}